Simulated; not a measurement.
{"formula": "BaTaSbS6", "space_group": "P312", "property": "relaxed structure and formation energy", "method": {"name": "r²SCAN+rVV10", "program": "dft"}, "notes": ["A learned potential took the relaxation's first steps, and DFT finished it. No distortion of lower symmetry was looked for, except any that an order of spins or orbitals brings, so the crystal may be unstable against one.", "The values with spin–orbit coupling rest on a further run, with no atom moved. All the others leave it out.", "The hull is built from a list of measured and predicted phases of these elements, in the same method. Most of those were relaxed by a learned potential and then loosely by DFT, which in a few left the potential's cell as it was.", "In our tests the cohesive energies of 22 transition metals missed by 0.4 eV per atom on average, and a compound carries its elements' errors in proportion.", "The formation energy is relative to bcc Ba, bcc Ta, rhombohedral Sb and orthorhombic S₈.", "Our list of phases has no other structure of this formula, so none was compared."], "caution": "Some of these results are doubtful; see the notes after them.", "structure": {"cell": {"a": 6.476, "c": 6.702}, "sites": [["Ba", "1a", 0, 0, 0], ["Ta", "1d", "1/3", "2/3", 0.5], ["Sb", "1f", "2/3", "1/3", 0.5], ["S", "6l", 0.0081, 0.3941, 0.7165]], "relaxed_in": "r²SCAN+rVV10", "before_relaxation": {"source": "a calculated one from the Alexandria database", "space_group": "P312", "cell": {"a": 6.544, "c": 6.845}, "sites": [["Ba", "1a", 0, 0, 0], ["Ta", "1d", "1/3", "2/3", 0.5], ["Sb", "1f", "2/3", "1/3", 0.5], ["S", "6l", 0.0101, 0.3954, 0.7132]]}}, "values": {"formation_energy_eV_per_atom": -1.026, "energy_above_hull_meV_per_atom": 97, "cohesive_energy_eV_per_atom": 4.56, "band_gap_eV": 0.5, "gap_is_direct": false, "least_direct_gap_eV": 0.6, "density_g_per_cm3": 4.31, "volume_Å3_per_atom": 27.05, "magnetic_order": "none", "formation_energy_with_spin_orbit_eV_per_atom": -1.022, "band_gap_with_spin_orbit_eV": 0.46, "least_direct_gap_with_spin_orbit_eV": 0.57, "dimensions_of_bonding": 3, "is_polar": false, "nearest_neighbours_Å": {"Ta–S": 2.44, "Sb–S": 2.51, "Ba–S": 3.16}, "neighbours": {"Ba": "6 S at 3.16 Å [BaS₆ octahedron]", "Ta": "6 S at 2.44 Å [TaS₆ octahedron, angles 83 to 102°]", "Sb": "6 S at 2.51 Å [SbS₆ octahedron, angles 80 to 102°]", "S": "1 Ta at 2.44 Å, 1 Sb at 2.51 Å (Ta–S–Sb 98°) and 1 Ba at 3.16 Å"}, "shortest_distances_of_other_pairs_Å": {"Ta–Sb": 3.74}, "lowest_mixture_of_other_formulas": [{"formula": "BaSb2S4", "space_group": "P2_1/c", "share_of_atoms": 0.389, "formation_energy_eV_per_atom": -1.015, "structure_is_from": "the Materials Project"}, {"formula": "TaS3", "space_group": "P2_1/m", "share_of_atoms": 0.267, "formation_energy_eV_per_atom": -0.964, "structure_is_from": "the Materials Project"}, {"formula": "Ba5Ta4S15", "space_group": "C2/m", "share_of_atoms": 0.267, "formation_energy_eV_per_atom": -1.766, "structure_is_from": "our own calculations"}, {"formula": "S", "share_of_atoms": 0.078}], "energy_above_that_mixture_meV_per_atom": 97}, "notes_on_the_results": {"notes": ["With a gap as narrow as this crystal's, r²SCAN+rVV10 can put the wrong valley lowest, as it does in Ge.", "Through its 6 S, Ba shares corners with 6 Ta and 6 Sb. Through its 6 S, Ta shares edges with 3 Sb, and corners with 6 Ba. Through its 6 S, Sb shares edges with 3 Ta, and corners with 6 Ba.", "No moments survive from a start with parallel spins.", "The band gap is indirect, from a point near k = (0, 0, 0.39) to Γ. The least direct gap lies at a point near k = (0, 0, 0.06). Here k is in the reciprocal axes of the conventional cell.", "In r²SCAN+rVV10, a gap as narrow as this crystal's is often half the real one, or less."], "on_the_method": {"known_error": "On compounds with a large volume per atom in our tests, it missed measured formation enthalpies by 0.06 eV per atom and volumes by 1.7% on average. Its competing phases and elements may have used any of our builds. Put on one zero, their energies agreed within 0.13 meV per atom in nine of ten, but about one magnetic run in fifty ended in another state."}}, "run_times": {"relaxation_and_ground_state": ["The learned potential PET-MAD, first guess at the structure, which DFT may not use (9 atoms): 10 s on 4 vCPUs (AMD EPYC).", "r²SCAN+rVV10 single point, 3 runs (9 atoms): from 8 s (4×4×4 k-mesh) to 14 s (4×4×4 k-mesh, spin-polarised) on 4 vCPUs (AMD EPYC), summing to 35 s.", "r²SCAN+rVV10 relaxation (9 atoms, 81 k-points, 6 steps): 18 s on 4 vCPUs (AMD EPYC).", "r²SCAN+rVV10 single point with band energies (9 atoms, 5×5×5 k-mesh, bands at 95 k-points): 8 s on 16 vCPUs (AMD EPYC).", "r²SCAN+rVV10 single point with band energies, 2 runs (9 atoms, 5×5×5 k-mesh): 11 s (bands at 9 k-points) and 11 s (bands at 6 k-points) on 4 vCPUs (AMD EPYC).", "r²SCAN+rVV10+SOC single point with band energies (9 atoms, 4×4×4 k-mesh, bands at 10 k-points): 10 s on 16 vCPUs (AMD EPYC).", "Together these used 10 vCPU-minutes."]}}